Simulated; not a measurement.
{"material": "amorphous Al₇₇Hf₁₅Zr₈ oxide", "family": "amorphous high-κ oxides", "design": {"base": "Al", "second": "Zr", "second_percent": 8, "third": "Hf", "third_percent": 15, "fourth": null, "fourth_percent": 0, "nitrogen": 0}, "nominal_atomic_percent": {"Al": 29.45, "Hf": 5.74, "O": 61.76, "Zr": 3.06}, "method": "One cell of this glass, which learned potentials quenched from the melt and DFT then relaxed. One cell's values scatter about the glass's. Springs kept the hot anions from pairing. So fast a quench leaves more disorder than a real glass has, and the composition may really crystallise or unmix. VASP then calculated the cells in r²SCAN+rVV10 at one k-point, without spin. A cell counts as relaxed if no force is over 0.15 eV/Å. A learned potential proposes how the ions follow a strain or a field, and directions in which it slides are pinned. That can leave one cell's modulus a fifth too high. The moduli are Voigt's averages, an upper bound. Neighbours are counted within 1.32 times the cation's usual distance to its three nearest anions, and their means are over the cations. The mean bond length averages each kind of bond's median. The formation energy is from the elements' crystals and molecules, whose runs had their own cutoff and k-meshes, with no correction. The electrons' responses are plain r²SCAN's. The spectrum is of independent electrons on a finer mesh, with the empty bands raised by HSE06's shift. Tauc's line is fitted where α is 30,000 to 200,000 per cm, and no gap is given where it ends well below the cells' lowest transitions. The index is at 633 nm, from ε∞ in a finite field, with that spectrum's dispersion.", "check_against_measurements": {"summary": "Against measurements on dense films and bulk glasses of oxides and oxynitrides, this method's mean error, and its root-mean-square error in a change, were: density 1% low and 5% (45 cases); Young's modulus 18% low and 21% (29 cases); index 1% high and 3% (34 cases); dielectric constant κ 3% low and 37% (76 cases); Tauc gap 13% low and 23% (31 cases, and 1 with no value). Over amorphous materials of all sorts, they were 1% high and 2% for 50 bond lengths, and 1% high and 13% for 53 coordination numbers. No formation energy or thermal conductivity was compared.", "properties": {"density": {"bar": "met", "least_change_taken_as_resolved": "12%"}, "Young's modulus": {"bar": "missed, with an error in a change of 21% (23% among films), against a bar of 11% and 64% for predicting no change", "least_change_taken_as_resolved": "26%"}, "refractive index": {"bar": "missed, with an error in a change of 4.1% among films, against a bar of 3.5% and 19% for predicting no change", "least_change_taken_as_resolved": "7%"}, "dielectric constant κ": {"bar": "missed, with an error in a change of 37% (45% among films), against a bar of 15% and 90% for predicting no change", "least_change_taken_as_resolved": "57%"}, "Tauc gap": {"bar": "missed, with an error in a change of 23%, against a bar of 9% and 39% for predicting no change", "least_change_taken_as_resolved": "26%"}, "mean bond length": {"bar": "missed, with an error in a change of 2.7% among films, against a bar of 2% and 22% for predicting no change", "least_change_taken_as_resolved": "4%"}, "mean coordination number": {"bar": "missed, with an error in a change of 13% (15% among films), against a bar of 10% and 69% for predicting no change", "least_change_taken_as_resolved": "17%"}}}, "atoms_in_the_cell": {"Al": 30, "Hf": 6, "O": 63, "Zr": 3}, "density_g_per_cm3": 4.729, "youngs_modulus_gpa": 167.677, "mean_coordination": 5.154, "mean_bond_length_angstrom": 1.895, "formation_energy_ev_per_atom": -3.366, "static_dielectric_constant": 12.599, "refractive_index": 1.813, "tauc_gap_ev": 5.669, "bulk_modulus_gpa": 130.438, "shear_modulus_gpa": 65.206, "electronic_dielectric_constant": 3.223, "hse06_gap_between_levels_at_gamma_ev": 5.738, "failures": [], "structure_from_the_learned_potential": {"cubic_cell_side_angstrom": 10.374, "positions_angstrom": {"Al": [[5.817, 4.388, 4.023], [9.98, 3.128, 3.267], [1.324, 5.515, 9.422], [8.024, 8.798, 3.231], [2.551, 6.745, 7.162], [1.961, 2.847, 4.442], [7.512, 0.402, 6.427], [5.518, 5.1, 7.097], [3.082, 4.708, 2.737], [5.733, 2.435, 7.856], [4.629, 1.714, 3.226], [8.656, 3.881, 8.574], [2.751, 3.066, 6.956], [8.048, 3.574, 5.993], [8.736, 5.812, 3.921], [3.801, 7.388, 9.675], [8.96, 2.247, 0.952], [6.845, 6.368, 9.079], [6.5, 1.496, 0.273], [0.533, 5.311, 1.654], [8.723, 8.916, 8.072], [7.276, 7.602, 6.061], [5.366, 9.164, 4.047], [0.363, 5.084, 6.228], [4.04, 6.901, 4.98], [1.233, 2.561, 9.97], [7.488, 1.498, 3.94], [2.75, 10.35, 5.219], [9.591, 0.85, 9.218], [9.845, 8.12, 0.318]], "Hf": [[7.764, 4.996, 1.237], [6.627, 8.519, 0.565], [3.983, 3.957, 9.943], [0.282, 8.257, 5.169], [1.713, 9.797, 8.122], [0.524, 0.2, 2.55]], "O": [[4.49, 3.433, 7.114], [1.218, 4.153, 3.141], [5.838, 10.179, 9.988], [4.272, 5.33, 4.033], [5.382, 7.773, 8.997], [2.59, 1.693, 5.796], [8.188, 0.848, 0.05], [3.833, 8.475, 0.671], [0.264, 1.447, 0.926], [2.117, 6.241, 2.186], [1.231, 4.262, 0.305], [8.476, 8.629, 1.439], [6.487, 4.473, 5.647], [5.532, 5.009, 8.91], [1.745, 9.432, 3.961], [5.899, 0.888, 7.087], [6.318, 8.885, 2.553], [3.508, 0.084, 8.828], [0.293, 6.556, 0.051], [7.074, 5.185, 3.109], [9.239, 8.061, 6.626], [5.568, 7.946, 5.402], [6.518, 6.513, 0.584], [9.609, 2.734, 9.483], [2.211, 3.489, 8.566], [0.672, 1.796, 3.876], [6.076, 2.589, 3.77], [6.926, 6.34, 7.26], [7.961, 7.393, 4.39], [7.074, 9.09, 7.088], [7.274, 3.061, 0.837], [8.996, 4.035, 4.452], [1.032, 9.777, 6.313], [4.11, 6.114, 6.672], [9.366, 6.106, 2.284], [3.995, 8.029, 3.577], [3.403, 2.934, 3.439], [9.393, 4.26, 7.006], [2.551, 0.098, 1.887], [2.217, 7.257, 5.516], [10.209, 6.219, 4.982], [0.979, 1.123, 8.826], [7.079, 10.183, 4.507], [5.305, 2.29, 9.545], [1.094, 5.878, 7.672], [9.515, 3.816, 1.672], [3.555, 9.497, 6.534], [8.216, 5.218, 9.565], [8.076, 1.857, 5.55], [4.308, 0.258, 4.185], [10.202, 9.247, 9.218], [1.726, 4.011, 5.807], [4.214, 4.453, 1.397], [8.768, 1.635, 2.746], [8.021, 7.945, 9.405], [8.745, 0.344, 7.743], [2.9, 2.237, 0.249], [5.316, 1.212, 1.666], [0.681, 8.797, 1.474], [7.308, 3.16, 7.708], [3.079, 5.824, 9.589], [9.617, 9.391, 3.781], [2.616, 7.968, 8.461]], "Zr": [[2.543, 8.248, 2.244], [3.821, 0.503, 0.419], [5.065, 9.498, 7.786]]}}, "structure_relaxed_by_dft": {"cubic_cell_side_angstrom": 10.355, "positions_angstrom": {"Al": [[5.798, 4.383, 4.01], [9.962, 3.116, 3.26], [1.313, 5.509, 9.405], [7.995, 8.776, 3.228], [2.553, 6.736, 7.164], [1.956, 2.846, 4.428], [7.512, 0.4, 6.42], [5.515, 5.09, 7.081], [3.075, 4.701, 2.732], [5.722, 2.432, 7.836], [4.625, 1.708, 3.224], [8.645, 3.879, 8.553], [2.748, 3.059, 6.935], [8.035, 3.568, 5.977], [8.71, 5.8, 3.91], [3.802, 7.37, 9.663], [8.94, 2.248, 0.941], [6.824, 6.353, 9.068], [6.487, 1.495, 0.266], [0.53, 5.3, 1.643], [8.719, 8.897, 8.063], [7.254, 7.585, 6.057], [5.343, 9.144, 4.048], [0.369, 5.081, 6.214], [4.024, 6.887, 4.977], [1.235, 2.554, 9.952], [7.478, 1.489, 3.931], [2.721, 10.326, 5.216], [9.589, 0.844, 9.213], [9.802, 8.094, 0.319]], "Hf": [[7.751, 4.991, 1.234], [6.591, 8.506, 0.568], [3.957, 3.949, 9.923], [0.285, 8.238, 5.151], [1.713, 9.785, 8.095], [0.498, 0.188, 2.536]], "O": [[4.487, 3.425, 7.082], [1.22, 4.142, 3.136], [5.831, 10.164, 9.942], [4.255, 5.321, 4.033], [5.385, 7.758, 8.985], [2.578, 1.691, 5.781], [8.17, 0.845, 0.044], [3.863, 8.457, 0.678], [0.254, 1.43, 0.899], [2.109, 6.223, 2.172], [1.243, 4.252, 0.303], [8.447, 8.62, 1.446], [6.48, 4.471, 5.629], [5.515, 4.995, 8.895], [1.735, 9.411, 3.939], [5.897, 0.888, 7.068], [6.289, 8.864, 2.552], [3.496, 0.095, 8.82], [0.277, 6.533, 0.049], [7.051, 5.186, 3.102], [9.243, 8.043, 6.619], [5.556, 7.927, 5.396], [6.496, 6.502, 0.588], [9.593, 2.733, 9.466], [2.223, 3.477, 8.551], [0.677, 1.785, 3.854], [6.071, 2.586, 3.761], [6.918, 6.325, 7.254], [7.94, 7.374, 4.39], [7.074, 9.07, 7.083], [7.26, 3.054, 0.836], [8.968, 4.027, 4.433], [1.034, 9.771, 6.28], [4.107, 6.106, 6.664], [9.341, 6.095, 2.273], [3.978, 8.011, 3.578], [3.402, 2.927, 3.428], [9.381, 4.252, 6.987], [2.519, 0.082, 1.862], [2.209, 7.253, 5.519], [10.19, 6.202, 4.961], [0.988, 1.131, 8.794], [7.063, 10.158, 4.503], [5.288, 2.284, 9.523], [1.095, 5.868, 7.659], [9.506, 3.808, 1.664], [3.547, 9.495, 6.535], [8.197, 5.211, 9.549], [8.071, 1.851, 5.538], [4.286, 0.255, 4.175], [10.199, 9.231, 9.207], [1.722, 4.008, 5.794], [4.215, 4.45, 1.397], [8.757, 1.627, 2.735], [8.024, 7.931, 9.405], [8.743, 0.343, 7.734], [2.894, 2.233, 0.272], [5.314, 1.198, 1.667], [0.664, 8.755, 1.478], [7.294, 3.164, 7.69], [3.068, 5.817, 9.566], [9.587, 9.368, 3.776], [2.611, 7.962, 8.46]], "Zr": [[2.537, 8.233, 2.235], [3.815, 0.5, 0.423], [5.069, 9.493, 7.789]]}}, "run_times": ["melt and quench on the learned potential PET-MAD-S 1.6 (with VASP's single points, to correct its pressure), 6 runs (102 atoms): 6,237 to 6,448 s each on 4 vCPUs (AMD EPYC).", "r²SCAN+rVV10 relaxation in VASP, 6 runs (102 atoms): 287 to 379 s each on 16 vCPUs (AMD EPYC).", "r²SCAN response to a field in VASP, 4 runs (102 atoms): 885 to 1,290 s each on 16 vCPUs (AMD EPYC).", "r²SCAN+rVV10 force constants in VASP, 4 runs (102 atoms): 597 to 970 s each on 16 vCPUs (AMD EPYC, Intel Xeon).", "r²SCAN+rVV10 elastic constants in VASP, 6 runs (102 atoms): 370 to 1,185 s each on 16 vCPUs (AMD EPYC).", "HSE06 levels in VASP, 4 runs (102 atoms): 112 to 199 s each on 16 vCPUs (AMD EPYC, Intel Xeon).", "r²SCAN optical spectrum in VASP, 4 runs (102 atoms): 385 to 806 s each on 16 vCPUs (AMD EPYC)."]}